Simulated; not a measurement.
{"formula": "ZnIn2Te2Se2", "space_group": "C2", "property": "piezoelectric response", "method": {"name": "r²SCAN+rVV10, from the Berry phases and stresses of strained cells, the Born charges and the vibrations at Γ, at 0 K, with the response to a field in r²SCAN", "program": "dft", "known_error": "In our tests of r²SCAN on three crystals like wurtzite, d₃₃ was 2 to 20% from the measured one, and a soft crystal's coefficients, or those whose electrons' and atoms' parts largely cancel, can be much further off."}, "notes": ["The coefficients are the independent ones of one domain, in Voigt's notation, with x along a and y in the plane of a and b. e is for a held strain, and d for a free crystal. Both change sign in the inverted crystal.", "The values leave out spin–orbit coupling.", "The remaining notes are on the crystal's structure and ground state.", "Without spin–orbit coupling, a narrow gap in r²SCAN+rVV10 of a compound of Sb, Te, Hg or Tl can be too wide as well as too narrow.", "With spin–orbit coupling a gap in r²SCAN+rVV10 is usually too narrow, so it needn't be nearer the real one than the gap without."], "structure": {"cell": {"a": 8.342, "b": 11.852, "c": 5.961, "beta": 134.11}, "sites": [["Zn", "2a", 0, 0, 0], ["In", "2a", 0, 0.4974, 0], ["In", "2b", 0, 0.235, 0.5], ["Te", "4c", 0.2069, 0.8595, 0.4769], ["Se", "4c", 0.2457, 0.623, 0.9719]], "relaxed_in": "r²SCAN+rVV10", "starting_structure": "a calculated one from the Open Quantum Materials Database"}, "values": {"largest_longitudinal_e_C_per_m2": 0.24, "largest_longitudinal_d_pC_per_N": 5.0, "largest_shear_d_pC_per_N": 9.4, "size_of_hydrostatic_d_pC_per_N": 0.8, "largest_longitudinal_g_mV_m_per_N": 48.5, "largest_thickness_coupling_k2_percent": 0.8, "largest_shear_thickness_coupling_k2_percent": 2.0, "largest_clamped_film_e31f_C_per_m2": 0.2, "largest_harvesting_figure_GPa": 0.41, "e_C_per_m2": {"e14": 0.03, "e16": 0.21, "e21": 0.18, "e22": 0.02, "e23": -0.19, "e25": 0.03, "e34": -0.09, "e36": 0.07}, "d_pC_per_N": {"d14": 1.0, "d16": 9.1, "d21": 2.4, "d22": 1.3, "d23": -4.4, "d25": 3.6, "d34": -3.5, "d36": 2.9}, "elastic_constants_GPa": {"C11": 83.0, "C12": 28.5, "C13": 11.5, "C22": 46.5, "C23": 24.7, "C33": 56.5, "C44": 24.9, "C55": 10.3, "C66": 23.4, "C15": -0.1, "C25": -0.1, "C35": 0.9, "C46": 0.2}}, "ground_state": {"method": "r²SCAN+rVV10", "program": "dft", "energy_above_hull_meV_per_atom": 17, "magnetic_order": "none"}, "notes_on_the_results": {"notes": ["The longitudinal e is largest in size along (x, y, z) = (0.80, 0.59, 0.10), at +0.24 C/m². Of that, −0.56 comes from the electrons with the atoms held, and +0.80 from the atoms' shifts.", "A plate's most nearly longitudinal thickness vibration has a coupling k² of up to 0.8%, with the plate's normal along (x, y, z) = (0.75, 0.64, 0.15). Along it, the static permittivity with the cell held is 11.3, and the stiffness against stretching is 72 GPa. A shear thickness vibration's k² is up to 2.0%, with the normal along (x, y, z) = (0.99, 0.00, 0.15). Its motion is along (x, y, z) = (0.00, 1.00, 0.00), with an e of 0.22 C/m² in size and a stiffness at zero field of 23.5 GPa. The static permittivity along that normal is 11.4.", "In a film that its substrate holds in the plane, the transverse coefficient e₃₁,f, which is the charge on its faces for a stretch in the plane, is up to 0.20 C/m² in size, with the film's normal along b. With that normal, e₃₁,f is −0.20 C/m² for a stretch along (x, y, z) = (−0.09, 0.00, 1.00), against +0.17 for one across that. Of the −0.20, +0.52 comes from the electrons with the atoms held, and −0.72 from the atoms' shifts, to which the vibration at 193 cm⁻¹ (35% Se, 35% Zn and 27% In, by kinetic energy) gives −0.43. The harvesting figure e₃₁,f²/ε is up to 0.41 GPa, with the normal along b, where the film's relative permittivity is 11.2.", "In size, the largest longitudinal d is 5.0 pC/N, along (x, y, z) = (0.78, 0.61, 0.15). The largest voltage coefficient g of a plate with electrodes on its faces, which is d over the free crystal's permittivity, both along its normal, is 48.5 mV m/N, along (x, y, z) = (0.77, 0.62, 0.14). The largest shear coefficient of any cut is 9.4 pC/N in size, with the field along (x, y, z) = (0.99, 0.00, 0.15), and the shear in a plane that contains the field. The hydrostatic coefficient, which is the polarisation that an equal pressure on all sides gives, is 0.8 pC/N in size. For a field along the polar axis, in whichever sense gives the larger result, the least of the three principal strain coefficients is −2.8 pC/N."]}, "run_times": {"this_property": ["r²SCAN+rVV10 finite-difference Γ-point phonons with their ground state (7 atoms, 128 k-points): 63 s on 16 vCPUs (AMD EPYC).", "r²SCAN DFPT permittivity and Born charges with their ground state (7 atoms, 128 k-points, further k-points of its own for the field's response): 60 s on 16 vCPUs (AMD EPYC).", "r²SCAN+rVV10 single point with Berry-phase polarisation, 5 runs (7 atoms, 6×6×6 k-mesh): 42 to 56 s each on 4 vCPUs (Intel Xeon), summing to 3.8 min.", "r²SCAN+rVV10 single point with Berry-phase polarisation, 4 runs (7 atoms, 6×6×6 k-mesh): 16 to 20 s each on 16 vCPUs (Intel Xeon), summing to 70 s.", "Together these used 67 vCPU-minutes."]}}